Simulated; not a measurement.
{"formula": "LiMg2ScSe4", "space_group": "P2/m", "property": "orbital make-up of the electronic states", "method": {"name": "r²SCAN, with Löwdin's projections of the states", "program": "our DFT code", "known_error": "In our tests on 61 crystals, our DFT code and VASP agreed within 0.05 eV on a centre and 1 point on a share nine times in ten, but another choice of orbitals often changes a share by 10 to 60% of itself, and typically moves a centre by 0.1 eV, or by 0.3 for an early metal's d and 0.7 for a metal's p."}, "notes": ["Our DFT code projects the states on free atoms' orbitals, made orthogonal by Löwdin's method, and our own script averages over energy, so counts and shares are approximate.", "A shell's centre is the mean energy of the middle 80% of its filled states, over all its element's atoms, and its marks are the means around their 10% and 90% points. Its count includes its share of the bonds, so a formally empty shell has one too.", "Energies are from the valence-band top, and states are counted down to −17 eV. A shell may have gaps between its marks, so its centre is a mean and needn't be a level. Weight in a distant band can pull a mark far out, and the centre too.", "The shares of the highest filled and the lowest empty state are means over any states that are degenerate with them. Those within 0.3 eV can differ, since a flatter band nearby can outweigh that state.", "The rest of the states lies in shells that aren't named, such as most elements' outer s, or in no orbital, as between the atoms. Most metals' empty p shells aren't projected on, so their neighbours' counts and shares take in part of that weight.", "The d shell of Sc is wide enough to take in part of the neighbours' states, so its weight in the filled states can be too high.", "These states are calculated without spin–orbit coupling, which would split Se 4p.", "The remaining notes are on the crystal's structure and ground state.", "The gap in r²SCAN is typically 20 to 30% too narrow, by our tests."], "values": {"filled_shells": {"Sc 3d": {"electrons_per_atom": 1.6, "centre_eV": null, "lower_mark_eV": null, "upper_mark_eV": -1.1}, "Se 4p": {"electrons_per_atom": 5.2, "centre_eV": -2.24, "lower_mark_eV": -4.1, "upper_mark_eV": -0.6}}, "shares_within_0.3_eV_of_the_valence_band_top_percent": {"Se 4p": 96, "Sc 3d": 2, "the rest": 2}, "shares_within_0.3_eV_of_the_conduction_band_bottom_percent": {"Sc 3d": 86, "Se 4p": 5, "the rest": 8}, "shares_of_the_highest_filled_state_percent": {"Se 4p": 99, "the rest": 1}, "shares_of_the_lowest_empty_state_percent": {"Sc 3d": 87, "Se 4p": 3, "the rest": 10}}, "structure": {"cell": {"a": 6.647, "b": 3.882, "c": 6.667, "beta": 108.44}, "sites": [["Li", "1a", 0, 0, 0], ["Mg", "1e", 0.5, 0.5, 0], ["Mg", "1g", 0.5, 0, 0.5], ["Sc", "1f", 0, 0.5, 0.5], ["Se", "2m", 0.2455, 0, 0.7486], ["Se", "2n", 0.255, 0.5, 0.2565]], "relaxed_in": "r²SCAN", "starting_structure": "a calculated one from the Alexandria database"}, "ground_state": {"method": "r²SCAN", "program": "our DFT code", "energy_above_hull_meV_per_atom": 42, "magnetic_order": "none"}, "notes_on_the_results": {"notes": ["Part of Sc 3d lies far down, among the s bands, which pull its lower mark down to −8.5 eV, and can pull its centre too, which comes out at −2.69 eV, so neither is given as a value."]}, "run_times": {"this_property": ["Our DFT code, r²SCAN single point with density of states (8 atoms, 112 k-points, 1,134-point k-mesh for the density of states): 27 s on 16 vCPUs (Intel Xeon)."]}}